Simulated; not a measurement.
{"formula": "C12H24CaCl2N6O7", "space_group": "C2", "property": "relaxed structure and formation energy", "method": {"name": "r²SCAN+rVV10", "program": "dft", "known_error": "On molecular and organic crystals with hydrogen in our tests, none with a Hubbard U, it put 14 formation energies 0.1 eV per atom below their measured enthalpies, and made volumes 5% too small, on average. Its competing phases and elements may have used one too. Put on one zero, their energies agreed within 0.13 meV per atom in nine of ten, but about one magnetic run in fifty ended in another state."}, "notes": ["The hull is built from a list of measured and predicted phases of these elements, in the same method. Most of those were relaxed by a learned potential and then loosely by DFT, which in a few left the potential's cell as it was.", "The formation energy leaves out zero-point energy, which matters with so much hydrogen, and in our tests those of compounds rich in N–H bonds lay 0.06 to 0.19 eV per atom below their measured enthalpies.", "An organic compound can lie far above the hull and still keep, since its bonds change only over high barriers.", "The groups are judged by their atoms' distances, and leave out bonds to metals.", "A label such as C1 counts that element's sites, in the structure's order.", "The formation energy is relative to fcc Ca, graphite, O₂ molecules, N₂ molecules, H₂ molecules and Cl₂ molecules.", "Our list of phases has no other structure of this formula, so none was compared.", "The gap in r²SCAN+rVV10 is typically 20 to 30% too narrow, by our tests."], "values": {"formation_energy_eV_per_atom": -0.612, "energy_above_hull_meV_per_atom": 126, "cohesive_energy_eV_per_atom": 4.5, "band_gap_eV": 4.91, "gap_is_direct": false, "least_direct_gap_eV": 4.93, "density_g_per_cm3": 1.6, "volume_Å3_per_atom": 9.5, "magnetic_order": "none", "covalent_groups_of_non_metals_per_formula_unit": {"C6H9N3O2": 2, "H2O": 3}, "dimensions_of_bonding": 1, "is_polar": true, "nearest_neighbours_Å": {"O–H": 0.97, "N–H": 1.02, "C–H": 1.08, "C–O": 1.25, "C–N": 1.32, "C–C": 1.37, "H–Cl": 2.09, "Ca–O": 2.32}, "neighbours": {"Ca": "6 O (2 at 2.32, 2 at 2.33 and 2 at 2.38 Å)", "C1": "2 O at 1.25 and 1.26 Å (127° apart) and 1 C at 1.53 Å", "C2": "1 H at 1.09 Å, 1 N at 1.48 Å and 2 C at 1.53 Å", "C3": "2 H at 1.09 Å (107° apart) and 2 C at 1.49 and 1.53 Å (C–C–C 115°)", "C4": "2 C at 1.37 and 1.49 Å and 1 N at 1.38 Å", "C5": "1 H at 1.08 Å and 2 N at 1.32 and 1.35 Å (N–C–N 111°)", "C6": "1 H at 1.08 Å, 1 N at 1.37 Å and 1 C at 1.37 Å (N–C–C 106°)", "O1": "2 H at 0.97 Å (105° apart)", "O2 and O3": "1 C at 1.25 to 1.26 Å and 1 Ca at 2.32 to 2.33 Å", "O4": "2 H at 0.97 and 0.98 Å (105° apart) and 1 Ca at 2.38 Å", "N1": "3 H (1 at 1.02, 1 at 1.03 and 1 at 1.07 Å) and 1 C at 1.48 Å", "N2": "2 C at 1.32 and 1.38 Å (106° apart)", "N3": "1 H at 1.02 Å and 2 C at 1.35 and 1.37 Å (C–N–C 108°)", "H1": "1 O at 0.97 Å, facing 1 Cl at 2.39 Å (O–H···Cl 169°)", "H2": "1 N at 1.02 Å, facing 1 O at 2.30 Å (N–H···O 120°)", "H3, H9, H10, H11 and H12": "1 C at 1.08 to 1.09 Å", "H4 and H5": "1 O at 0.97 to 0.98 Å, facing 1 Cl at 2.09 to 2.21 Å (O–H···Cl 162 to 171°)", "H6": "1 N at 1.03 Å, facing 1 Cl at 2.20 Å (N–H···Cl 156°)", "H7": "1 N at 1.07 Å, facing 1 N at 1.72 Å (N–H···N 163°)", "H8": "1 N at 1.02 Å, facing 1 Cl at 2.44 Å (N–H···Cl 166°)", "Cl": "1 H at 2.09 Å"}, "lowest_mixture_of_other_formulas": [{"formula": "NH3·H2O", "space_group": "Pbca", "share_of_atoms": 0.269, "formation_energy_eV_per_atom": -0.675}, {"formula": "NH4Cl", "space_group": "P-43m", "share_of_atoms": 0.231, "formation_energy_eV_per_atom": -0.706, "structure_is_from": "the Materials Project"}, {"formula": "NH4CH2O2N", "space_group": "Ibam", "share_of_atoms": 0.211, "formation_energy_eV_per_atom": -0.731, "structure_is_from": "the Materials Project"}, {"formula": "C", "share_of_atoms": 0.192}, {"formula": "CaCO3", "space_group": "Pnma", "share_of_atoms": 0.096, "formation_energy_eV_per_atom": -2.484, "structure_is_from": "the Materials Project"}], "energy_above_that_mixture_meV_per_atom": 126}, "structure": {"cell": {"a": 20.561, "b": 5.013, "c": 10.651, "beta": 115.81}, "sites": [["Ca", "2a", 0, 0.0121, 0], ["C", "4c", 0.0766, 0.517, 0.9199], ["C", "4c", 0.1001, 0.3854, 0.8168], ["C", "4c", 0.1806, 0.3201, 0.8939], ["C", "4c", 0.2122, 0.1959, 0.8061], ["C", "4c", 0.2255, 0.9084, 0.6684], ["C", "4c", 0.2278, 0.7715, 0.21], ["O", "2b", 0, 0.9851, 0.5], ["O", "4c", 0.064, 0.763, 0.9063], ["O", "4c", 0.0743, 0.3689, 0.0126], ["O", "4c", 0.0872, 0.9511, 0.2351], ["N", "4c", 0.0858, 0.5665, 0.6979], ["N", "4c", 0.1836, 0.9678, 0.7298], ["N", "4c", 0.2205, 0.5866, 0.2977], ["H", "4c", 0.0324, 0.1024, 0.4816], ["H", "4c", 0.0339, 0.6364, 0.6564], ["H", "4c", 0.0692, 0.2021, 0.7764], ["H", "4c", 0.0779, 0.8033, 0.2846], ["H", "4c", 0.0941, 0.1069, 0.2951], ["H", "4c", 0.0928, 0.4735, 0.6183], ["H", "4c", 0.1208, 0.7352, 0.7238], ["H", "4c", 0.1793, 0.5769, 0.3261], ["H", "4c", 0.1856, 0.1873, 0.9791], ["H", "4c", 0.1898, 0.9322, 0.1671], ["H", "4c", 0.2101, 0.5024, 0.9412], ["H", "4c", 0.2182, 0.7405, 0.6002], ["Cl", "4c", 0.0919, 0.4408, 0.4113]], "relaxed_in": "r²SCAN+rVV10", "before_relaxation": {"source": "a measured one from the Crystallography Open Database", "space_group": "C2", "cell": {"a": 20.651, "b": 5.109, "c": 10.788, "beta": 114.29}, "sites": [["Ca", "2a", 0, 0, 0], ["C", "4c", 0.0767, 0.5049, 0.9195], ["C", "4c", 0.1012, 0.3854, 0.816], ["C", "4c", 0.1809, 0.3257, 0.8891], ["C", "4c", 0.2122, 0.2002, 0.8007], ["C", "4c", 0.2255, 0.9213, 0.6665], ["C", "4c", 0.228, 0.7665, 0.2149], ["O", "2b", 0, 0.9836, 0.5], ["O", "4c", 0.0651, 0.7447, 0.9118], ["O", "4c", 0.0726, 0.3507, 0.0049], ["O", "4c", 0.0807, 0.9713, 0.2327], ["N", "4c", 0.0865, 0.5667, 0.6999], ["N", "4c", 0.183, 0.9816, 0.7259], ["N", "4c", 0.2212, 0.5866, 0.3022], ["H", "4c", 0.0364, 0.0788, 0.4783], ["H", "4c", 0.0406, 0.6141, 0.6628], ["H", "4c", 0.0754, 0.2213, 0.7818], ["H", "4c", 0.0753, 0.8524, 0.2798], ["H", "4c", 0.0856, 0.1071, 0.2802], ["H", "4c", 0.0961, 0.4959, 0.631], ["H", "4c", 0.113, 0.6928, 0.7226], ["H", "4c", 0.1858, 0.5748, 0.3255], ["H", "4c", 0.1885, 0.211, 0.9655], ["H", "4c", 0.1978, 0.9061, 0.1743], ["H", "4c", 0.2061, 0.4879, 0.9251], ["H", "4c", 0.2186, 0.7783, 0.6091], ["Cl", "4c", 0.0915, 0.461, 0.4112]]}}, "measured": ["Measured at 295 K: a = 20.651 Å, b = 5.109 Å, c = 10.788 Å and β = 114.29° (Shemchuk et al., CrystEngComm, 2017; COD 7229222). The relaxed volume is 4.7% smaller. In the measured cell, the relaxed fractional coordinates put every atom but H within 0.16 Å of its measured place, and every H within 0.28 Å. A measured place of H is often rough, above all where it was found with X-rays, which hardly see H and put it too near the atom that it is bonded to."], "notes_on_the_results": {"notes": ["DFT reaches this structure both by itself and after a learned potential has taken the relaxation's first steps. No distortion of lower symmetry was looked for, except any that an order of spins or orbitals brings, so the crystal may be unstable against one.", "The strongest bonds, judged by their lengths, form chains, separate H₂O groups and single Cl atoms, and the shortest contact between those is H–Cl at 2.09 Å. Between atoms other than H it is O–N at 2.95 Å.", "No moments survive from a start with parallel spins.", "The band gap is indirect, from the zone-boundary point k = (0.5, 0.5, 0) to a point near k = (0.46, 0, −0.12). The least direct gap lies at a point near k = (0.1, 0.53, −0.01). Here k is in the reciprocal axes of the conventional cell."]}, "run_times": {"relaxation_and_ground_state": ["The learned potential PET-MAD, first guess at the structure, which DFT may not use (52 atoms): 36 s on 4 vCPUs (AMD EPYC).", "r²SCAN+rVV10 single point, 2 runs (52 atoms, 24 k-points, spin-polarised): 19 s each on 16 vCPUs (AMD EPYC).", "r²SCAN+rVV10 relaxation, 3 runs (52 atoms): from 21 s (80 k-points, 2 steps) to 42 s (24 k-points, 16 steps) on 16 vCPUs (AMD EPYC), summing to 93 s.", "r²SCAN+rVV10 single point with band energies, 3 runs (52 atoms, 24 k-points): from 26 s (bands at 41 k-points) to 30 s (bands at 58 k-points) on 16 vCPUs (AMD EPYC), summing to 86 s.", "Together these used 60 vCPU-minutes."]}}